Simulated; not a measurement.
{"formula": "RbMnBr3", "space_group": "P6_3/mmc", "property": "magnetic ground state among collinear orders", "method": {"name": "r²SCAN+U+rVV10 (U = 1.7 eV on Mn)", "program": "dft", "known_error": "On oxides and halides with a U in our tests, it told rightly whether a magnet has a net moment or is an antiferromagnet in 158 of 184, missed measured ordered moments by 0.3 μB on average, and gave an order to 10 of 11 that really have none. Its competing phases and elements may have used one too. Put on one zero, their energies agreed within 0.13 meV per atom in nine of ten, but about one magnetic run in fifty ended in another state."}, "notes": ["The moments are spins alone, and a site's is that within a sphere whose radius is about 0.4 of its atom's shortest bond.", "In our tests on five chlorides and bromides, the gap in r²SCAN with a U was up to 1.5 eV too narrow."], "caution": "Some of these results are doubtful; see the notes after them.", "values": {"magnetic_order": "antiferromagnetic", "kind_of_order_is_decided_in_this_method": true, "net_moment_μB_per_formula_unit": 0.0, "site_moments_μB": {"Mn": [4.53, -4.53]}, "list_of_orders": [{"order": "the ground state's order (spins opposed in all of the Mn–Mn pairs at 3.22 Å and 2/3 at 7.43 Å)", "energy_meV_per_magnetic_atom": -27}, {"order": "spins opposed in all of the Mn–Mn pairs at 3.22 Å and none at 7.43 Å", "energy_meV_per_magnetic_atom": -27}, {"order": "spins opposed in half of the Mn–Mn pairs at 3.22 Å and 2/3 at 7.43 Å", "energy_meV_per_magnetic_atom": -15.0}, {"order": "spins opposed in half of the Mn–Mn pairs at 3.22 Å and none at 7.43 Å", "energy_meV_per_magnetic_atom": -13.8}, {"order": "parallel spins", "energy_meV_per_magnetic_atom": 0}]}, "structure": {"cell": {"a": 7.427, "c": 6.399}, "sites": [["Rb", "2c", "1/3", "2/3", 0.25], ["Mn", "2a", 0, 0, 0], ["Br", "6h", 0.8331, 0.6662, 0.25]], "relaxed_in": "r²SCAN+U+rVV10 (U = 1.7 eV on Mn)", "starting_structure": "a calculated one from the Materials Project"}, "ground_state": {"method": "r²SCAN+U+rVV10", "program": "dft", "energy_above_hull_meV_per_atom": 0}, "notes_on_the_results": {"notes": ["By their coarse meshes of k-points, the list's energies can be several meV off.", "In a separate calculation of its elastic constants at 0 K, a strain lowered the structure's energy, so it came out mechanically unstable. These values are for it undistorted.", "Spins are opposed in all of the Mn–Mn pairs at 3.20 Å. The spins form alternating (102) layers, 2.9 Å apart.", "This is the lowest state found from six collinear starts. The list's distances and energies, per Mn, are from rougher runs with fewer k-points, on the structure relaxed from parallel spins. With the two compared states relaxed and with the full k-points, this state lies 28 meV per Mn below parallel spins. The list leaves out further states, from −1.9 up."]}}